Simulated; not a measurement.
{"formula": "VIr3Ga2", "space_group": "P4/mmm", "property": "magnetic ground state among collinear orders", "method": {"name": "r²SCAN", "program": "dft", "known_error": "On metals of V to Ni other than oxides and halides in our tests, it told rightly whether a magnet has a net moment or is an antiferromagnet in 82 of 96, made strong magnets' net moments 14% too large on average, and gave moments to 13 of 22 that have no magnetic order. Its competing phases and elements may have used any of our builds. Put on one zero, their energies agreed within 0.13 meV per atom in nine of ten, but about one magnetic run in fifty ended in another state."}, "notes": ["The moments are spins alone, and a site's is that within a sphere whose radius is about 0.4 of its atom's shortest bond.", "The values with spin–orbit coupling rest on a further run, with no atom moved and the spins started along c. All the others leave it out.", "Plain r²SCAN's moments in the antiferromagnetic metals that we tested were about right where the measured ones are large, but 1 to 2 μB too high where those are about 2 μB or less. Plain r²SCAN also gives moments, small or large, to many metals that have no magnetic order."], "caution": "Some of these results are doubtful; see the notes after them.", "values": {"magnetic_order": "antiferromagnetic", "kind_of_order_is_decided_in_this_method": true, "net_moment_μB_per_formula_unit": 0.0, "site_moments_μB": {"V": [0.82, -0.82]}, "with_spin_orbit": {"sizes_of_spin_moments_μB": {"V": 0.83}}, "without_it_on_the_same_k_points": {"sizes_of_spin_moments_μB": {"V": 0.83}}, "list_of_orders": [{"order": "the ground state's order (spins opposed in half of the V–V pairs at 2.87 Å, half at 4.06 Å and none at 10.08 Å)", "energy_meV_per_magnetic_atom": -5.8}, {"order": "spins opposed in none of the V–V pairs at 2.87 Å, none at 4.06 Å and all at 10.08 Å (1.0 μB on V)", "energy_meV_per_magnetic_atom": -1.0}, {"order": "parallel spins", "energy_meV_per_magnetic_atom": 0}, {"order": "spins opposed in 1/4 of the V–V pairs at 2.87 Å, half at 4.06 Å and all at 10.08 Å", "energy_meV_per_magnetic_atom": 3.7}]}, "structure": {"cell": {"a": 2.865, "c": 10.108}, "sites": [["V", "1a", 0, 0, 0], ["Ir", "1d", 0.5, 0.5, 0.5], ["Ir", "2h", 0.5, 0.5, 0.1717], ["Ga", "2g", 0, 0, 0.337]], "relaxed_in": "r²SCAN", "starting_structure": "a calculated one from the Alexandria database"}, "ground_state": {"method": "r²SCAN", "program": "dft", "energy_above_hull_meV_per_atom": 46}, "notes_on_the_results": {"notes": ["By their coarse meshes of k-points, the list's energies can be several meV off.", "Spins are opposed in half of the V–V pairs at 2.86 Å and in half at 4.05 Å. The spins form (110) layers 2.0 Å apart, two up and two down.", "This is the lowest state found from ten collinear starts. The list's distances and energies, per V, are from rougher runs with fewer k-points, on the structure relaxed from parallel spins. With the two compared states relaxed and with the full k-points, this state lies 14.1 meV per V below parallel spins. The list leaves out further states, from +13.3 up.", "In its magnetic order, a distortion shifts atoms by up to 0.03 Å, which is averaged out in the structure that is given."]}}